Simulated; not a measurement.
{"formula": "K2PuO2Cl4", "space_group": "C2/m", "property": "magnetic ground state among collinear orders", "method": {"name": "r²SCAN+U (U = 1 eV on Pu)", "program": "dft", "known_error": "Our tests don't give its error for the magnetic order of a compound of Np or Pu, and it can choose the wrong order, or give one to a crystal that really has none."}, "notes": ["The moments are spins alone, and a site's is that within a sphere whose radius is about 0.4 of its atom's shortest bond.", "The values with spin–orbit coupling rest on a further run, with no atom moved and the spins started along c. All the others leave it out. A small change in an actinide's spin doesn't show that the coupling matters little.", "The moments on plutonium are the spins alone, without the orbital moment, which opposes the spin and is usually as large or larger. The real moments on plutonium, and their order, may be quite different, or they may vanish."], "caution": "Some of these results are doubtful; see the notes after them.", "structure": {"cell": {"a": 11.381, "b": 7.507, "c": 5.347, "beta": 88.47}, "sites": [["K", "4i", 0.3459, 0, 0.2728], ["Pu", "2a", 0, 0, 0], ["O", "4i", 0.1117, 0, 0.7736], ["Cl", "8j", 0.1165, 0.2603, 0.2325]], "relaxed_in": "r²SCAN+U (U = 1 eV on Pu)", "starting_structure": "a calculated one, made by putting other elements into a structure from the Materials Project or the Crystallography Open Database and relaxing it with the learned potential PET-OMat"}, "values": {"magnetic_order": "ferromagnetic", "kind_of_order_is_decided_in_this_method": false, "net_moment_μB_per_formula_unit": 2.0, "magnetisation_T": 0.1, "site_moments_μB": {"Pu": 1.63, "O": -0.11}, "with_spin_orbit": {"sizes_of_spin_moments_μB": {"Pu": 1.5}, "net_spin_moment_μB_per_formula_unit": 1.87}, "without_it_on_the_same_k_points": {"sizes_of_spin_moments_μB": {"Pu": 1.63}, "net_spin_moment_μB_per_formula_unit": 2.0}, "list_of_orders": [{"order": "parallel spins", "energy_meV_per_magnetic_atom": 0}, {"order": "spins opposed in none of the Pu–Pu pairs at 5.35 Å and all at 6.82 Å", "energy_meV_per_magnetic_atom": 0.0}, {"order": "spins opposed in none of the Pu–Pu pairs at 5.35 Å and half at 6.82 Å", "energy_meV_per_magnetic_atom": 0.0}, {"order": "spins opposed in all of the Pu–Pu pairs at 5.35 Å and none at 6.82 Å", "energy_meV_per_magnetic_atom": 0.1}]}, "ground_state": {"method": "r²SCAN+U", "program": "dft", "energy_above_hull_meV_per_atom": 0}, "notes_on_the_results": {"notes": ["By their coarse meshes of k-points, the list's energies can be several meV off.", "The lowest orders that were compared lie within 1 meV per magnetic atom of each other, so in this method the crystal would order only below about 10 K, if at all, unless other pairs of spins couple more strongly.", "The magnetic order is undecided, since the lowest states are too close to rank with confidence. One of them has opposed spins and no net moment, and the values are for another.", "This is the lowest state found from seven collinear starts. The list's distances and energies, per Pu, are from rougher runs with fewer k-points, on the structure relaxed from parallel spins. With the full k-points, and relaxed only where that promised a gain, the best other state lies 0.1 meV per Pu higher. In the rougher runs, an opposed order at +0.1 meV per Pu has a gap in r²SCAN+U that is 0.17 eV wider than parallel spins'. The list leaves out further states, from +0.1 up.", "The electrons with a U may settle in several states, and this is the lowest that a search found in this cell."]}}